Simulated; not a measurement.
{"formula": "ZnSbF5", "space_group": "P2_1/c", "property": "relaxed structure and formation energy", "method": {"name": "r²SCAN", "program": "dft", "known_error": "On oxides and halides in our tests, it missed measured formation enthalpies by 0.07 eV per atom and volumes by 1% on average. Its competing phases and elements may have used any of our builds. Put on one zero, their energies agreed within 0.13 meV per atom in nine of ten, but about one magnetic run in fifty ended in another state."}, "notes": ["A learned potential took the relaxation's first steps, and DFT finished it. No distortion of lower symmetry was looked for, except any that an order of spins or orbitals brings, so the crystal may be unstable against one.", "The values with spin–orbit coupling rest on a further run, with no atom moved. All the others leave it out.", "The hull is built from a list of measured and predicted phases of these elements, in the same method. Most of those were relaxed by a learned potential and then loosely by DFT, which in a few left the potential's cell as it was.", "A label such as F1 counts that element's sites, in the structure's order.", "The formation energy is relative to hcp Zn, rhombohedral Sb and F₂ molecules.", "The gap of a halide in r²SCAN is typically 25 to 35% too narrow, by our tests."], "caution": "Some of these results are doubtful; see the notes after them.", "values": {"formation_energy_eV_per_atom": -2.493, "energy_above_hull_meV_per_atom": 35, "cohesive_energy_eV_per_atom": 3.69, "band_gap_eV": 4.29, "gap_is_direct": true, "least_direct_gap_eV": 4.29, "density_g_per_cm3": 4.8, "volume_Å3_per_atom": 13.95, "magnetic_order": "none", "formation_energy_with_spin_orbit_eV_per_atom": -2.485, "band_gap_with_spin_orbit_eV": 4.26, "least_direct_gap_with_spin_orbit_eV": 4.26, "dimensions_of_bonding": 3, "is_polar": false, "nearest_neighbours_Å": {"Zn–F": 1.97, "Sb–F": 2.0}, "neighbours": {"Zn": "6 F at 1.97 to 2.17 Å [ZnF₆ octahedron, uneven bonds, angles 73 to 103°]", "Sb": "6 F (5 at 2.00 to 2.27 and 1 at 2.85 Å) [1 more F at 2.98 Å]", "F1": "2 Zn at 2.08 and 2.09 Å and 1 Sb at 2.27 Å", "F2, F3 and F4": "1 Sb at 2.00 to 2.10 Å and 1 Zn at 1.98 to 2.17 Å (Sb–F–Zn 141 to 150°)", "F5": "1 Zn at 1.97 Å and 2 Sb at 2.19 and 2.85 Å"}, "shortest_distances_of_other_pairs_Å": {"Zn–Zn": 3.35, "Zn–Sb": 3.78}, "lowest_mixture_of_other_formulas": [{"formula": "SbF3", "space_group": "Ama2", "share_of_atoms": 0.571, "formation_energy_eV_per_atom": -2.482, "structure_is_from": "the Materials Project"}, {"formula": "ZnF2", "space_group": "P4_2/mnm", "share_of_atoms": 0.429, "formation_energy_eV_per_atom": -2.591, "structure_is_from": "the Materials Project"}], "energy_above_that_mixture_meV_per_atom": 35}, "structure": {"cell": {"a": 5.619, "b": 9.998, "c": 8.173, "beta": 121.73}, "sites": [["Zn", "4e", 0.0369, 0.0218, 0.3116], ["Sb", "4e", 0.4487, 0.7246, 0.6708], ["F", "4e", 0.1335, 0.6063, 0.039], ["F", "4e", 0.1982, 0.6799, 0.3926], ["F", "4e", 0.2088, 0.5679, 0.6816], ["F", "4e", 0.3111, 0.0825, 0.8497], ["F", "4e", 0.3515, 0.1484, 0.442]], "relaxed_in": "r²SCAN", "before_relaxation": {"source": "a calculated one from the Alexandria database", "space_group": "P2_1/c", "cell": {"a": 5.689, "b": 10.261, "c": 8.249, "beta": 120.01}, "sites": [["Zn", "4e", 0.0378, 0.0246, 0.3153], ["Sb", "4e", 0.4438, 0.7205, 0.6664], ["F", "4e", 0.1439, 0.604, 0.0405], ["F", "4e", 0.2061, 0.6768, 0.3934], ["F", "4e", 0.2161, 0.5632, 0.6873], ["F", "4e", 0.3054, 0.0822, 0.8423], ["F", "4e", 0.3385, 0.158, 0.4382]]}}, "notes_on_the_results": {"notes": ["Through its 6 F, Zn shares an edge with 1 Zn, and corners with 7 Sb. Through its 6 F, Sb shares corners with 7 Zn and 2 Sb (Sb–F–Sb 109°).", "Learned potentials relaxed some other structures of this formula and put them higher, and DFT didn't calculate them, so one may still be lower.", "No moments survive from a start with parallel spins.", "The band gap is direct, at the zone-boundary point k = (0.5, 0, 0). Here k is in the reciprocal axes of the conventional cell."]}, "run_times": {"relaxation_and_ground_state": ["The learned potential PET-MAD, first guess at the structure, which DFT may not use (28 atoms): 16 s on 4 vCPUs (AMD EPYC).", "r²SCAN single point, 2 runs (28 atoms): 11 s (24 k-points, spin-polarised) and 14 s (108 k-points) on 16 vCPUs (AMD EPYC).", "r²SCAN single point (28 atoms, 20 k-points): 14 s on 4 vCPUs (AMD EPYC).", "r²SCAN relaxation (28 atoms, 24 k-points, 6 steps): 11 s on 16 vCPUs (AMD EPYC).", "r²SCAN single point with band energies (28 atoms, 24 k-points, bands at 78 k-points): 18 s on 16 vCPUs (AMD EPYC).", "r²SCAN single point with band energies (28 atoms, 24 k-points, bands at 5 k-points): 15 s on 4 vCPUs (AMD EPYC).", "r²SCAN+SOC single point with band energies (28 atoms, 20 k-points, bands at 11 k-points): 19 s on 16 vCPUs (AMD EPYC).", "Together these used 22 vCPU-minutes."]}}